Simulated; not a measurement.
{"property": "how strain changes a point defect's energies", "host": "bcc Mo", "formula": "Mo", "defect": "Cu on a site of Mo", "symbol": "Cu_Mo", "method": "Plane-wave PAW DFT, in a supercell of 128 sites with 6×6×6 k-points, Methfessel–Paxton smearing of 0.2 eV and the defect's own symmetry, at 0 K and without vibrations, dispersion or spin–orbit coupling. It started on that site and was rattled and relaxed, and no other site was searched. PBEsol relaxed the atoms to 0.005 eV/Å without strain, and to 0.01 at each strain of the series. r²SCAN and RPBE each moved the atoms again, without strain. Each method has its own lattice and elastic constants, and its cutoff's middle is 390 eV in PBEsol, 450 eV in r²SCAN and 390 eV in RPBE. Each relaxed cell was searched for lower electronic states of that symmetry. A strained one starts from the unstrained structure and magnetic order, so another form may come lower under strain. Dipoles come from the stress less the perfect supercell's, averaged over the defect's own symmetry.", "known_error": "On about 4×4×4 k-points the main method (PBEsol, or RPBE in Fe, Co and Ni) missed 63 measured volumes of solutes and vacancies in elemental metals by just over 25% of their mean size on average, with every clear sign right, which narrowly fails a mark that was set beforehand. It was worst in iron and for both vacancies that were checked, whose contractions came out about twice the measured ones. No compound was checked. The series' departures from straight lines depend on the k-mesh, and are unsure.", "definitions": "Strain and stress are positive in tension. The conventional cell's a lies along x and its b in the plane of x and y, and tensors are listed as xx, yy, zz, yz, xz and xy. The elastic dipole is minus the formation energy's slope in the strain, with the atoms' chemical potentials fixed. The relaxation volume is that energy's slope in the pressure, where 1 Å³ is 6.24 meV/GPa. It's the crystal's change of volume at a fixed number of sites. An atom's listed neighbours are only its nearest, and may leave out bonds that are over about a tenth longer. Under biaxial strain the crystal is a film on the named plane with a free face, and under uniaxial stress a bar along the named direction with free sides, both by linear elasticity.", "notes": [], "host_crystal": {"space_group": "Im-3m", "a_b_c_Å": {"PBEsol": [3.13, 3.13, 3.13], "r²SCAN": [3.151, 3.151, 3.151], "RPBE": [3.175, 3.175, 3.175]}, "volume_per_atom_Å3": {"PBEsol": 15.33, "r²SCAN": 15.64, "RPBE": 16.0}, "bulk_modulus_GPa": {"PBEsol": 280, "r²SCAN": 272, "RPBE": 249}, "elastic_constants_in_PBEsol_GPa": {"C11": 498, "C12": 171, "C44": 106}}, "structure_in_PBEsol": {"point_group_within_0.04_Å": "m-3m", "in_words": "One Cu has 8 Mo at 2.73 Å, and lies on a site of Mo, which in the perfect crystal has 8 neighbours at a mean 2.71 Å.", "nearest_atoms_Å": ["Cu 0.00 0.00 0.00", "Mo 1.57 1.57 -1.57", "Mo -1.57 -1.57 1.57", "Mo -1.57 -1.57 -1.57", "Mo -1.57 1.57 -1.57", "Mo 1.57 1.57 1.57", "Mo 1.57 -1.57 -1.57", "Mo 1.57 -1.57 1.57", "Mo -1.57 1.57 1.57"]}, "Bader_charges_and_volumes_in_PBEsol": "Cu -0.35 e and 12.8 Å³", "elastic_dipole_eV": {"PBEsol": [-5.3, -5.3, -5.3, 0.0, 0.0, 0.0], "r²SCAN": [-5.4, -5.4, -5.4, 0.0, 0.0, 0.0], "RPBE": [-4.2, -4.2, -4.2, 0.0, 0.0, 0.0]}, "relaxation_volume_Å3": {"PBEsol": -3.0, "r²SCAN": -3.2, "RPBE": -2.7}, "slopes_of_the_formation_energy": {"meV_per_%_of_biaxial_strain": {"(1 1 0)": {"PBEsol": 58, "r²SCAN": 61, "RPBE": 46}}, "meV_per_%_of_strain_under_uniaxial_stress": {"[1 0 0]": {"PBEsol": 26, "r²SCAN": 28, "RPBE": 21}}}, "agreement_of_the_methods": "Each of the defect's volumes and slopes has 3 methods. Of the 3 that aren't close to zero, they agree on every sign, and their range is a median 23% of the largest size.", "series_in_PBEsol": {"hydrostatic_pressure": {"volume_change_%": [-1.5, 0.0, 1.5], "pressure_GPa": [4.34, 0.0, -4.06], "defect": {"change_in_formation_energy_meV": [-84, 0, 76], "mean_distance_from_Cu_to_its_8_nearest_Mo_Å": [2.713, 2.728, 2.743]}}, "biaxial_strain_on_(1 1 0)": {"strain_%": [-2.0, -1.0, 0.0, 1.0, 2.0], "stress_GPa": [-10.17, -4.84, 0.0, 4.36, 8.28], "volume_change_per_unit_strain": 1.09, "defect": {"change_in_formation_energy_meV": [-139, -63, 0, 53, 92], "mean_distance_from_Cu_to_its_8_nearest_Mo_Å": [2.705, 2.717, 2.728, 2.739, 2.751]}}, "uniaxial_stress_along_[1 0 0]": {"strain_%": [-1.0, 0.0, 1.0], "stress_GPa": [-4.2, 0.0, 4.0], "volume_change_per_unit_strain": 0.49, "defect": {"change_in_formation_energy_meV": [-33, 0, 18], "mean_distance_from_Cu_to_its_8_nearest_Mo_Å": [2.723, 2.728, 2.733]}}}, "run_times": ["PBEsol relaxation, in the DFT code (128 atoms): 54 s on 32 vCPUs (AMD EPYC).", "PBEsol relaxation and search for lower states of the perfect supercell, in the DFT code (128 atoms): 113 s on 32 vCPUs (AMD EPYC).", "PBEsol relaxation and search for lower states, in the DFT code (128 atoms): 594 s on 32 vCPUs (AMD EPYC).", "PBEsol relaxations and searches for lower states under strain of the perfect supercell, in the DFT code, 3 runs (128 atoms): 189 to 1,262 s each on 32 vCPUs (AMD EPYC).", "PBEsol relaxations and searches for lower states under strain, in the DFT code, 3 runs (128 atoms): 916 to 2,316 s each on 32 vCPUs (AMD EPYC).", "r²SCAN relaxation and search for lower states of the perfect supercell, in the DFT code (128 atoms): 97 s on 32 vCPUs (AMD EPYC).", "r²SCAN relaxation and search for lower states, in the DFT code (128 atoms): 525 s on 32 vCPUs (AMD EPYC).", "RPBE relaxation and search for lower states of the perfect supercell, in the DFT code (128 atoms): 63 s on 32 vCPUs (AMD EPYC).", "RPBE relaxation and search for lower states, in the DFT code (128 atoms): 230 s on 32 vCPUs (AMD EPYC)."]}